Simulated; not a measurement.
{"formula": "YB6", "space_group": "Pm-3m", "property": "dilute substitutional solute", "of": {"solute": "Ga"}, "method": {"name": "r²SCAN supercell, relaxed in a fixed cell and corrected for its strain", "program": "dft", "known_error": "In pure non-magnetic metals, plain r²SCAN missed 22 measured heats of solution by 0.13 eV on average and up to 0.5, 32 changes of volume by 0.6 Å³ and up to 3.8, with transition metals' the worst, and 18 bindings with a vacancy by 0.07 eV and up to 0.2, and all three heats at saturation were 0.3 to 0.7 eV too high; no compound was checked."}, "notes": ["One atom of Ga took the place of one of Y or B in a supercell of 84 atoms that repeats every 10.0 Å, and the atoms were relaxed in the fixed cell. Each of two unlike sites was calculated."], "structure": {"cell": {"a": 4.089}, "sites": [["Y", "1a", 0, 0, 0], ["B", "6f", 0.1989, 0.5, 0.5]], "relaxed_in": "r²SCAN", "starting_structure": "a calculated one from the Materials Project"}, "values": {"replaces": "Y", "heat_of_solution_from_its_element_eV": 0.66, "chemical_potential_of_the_replaced_atom_for_that_heat_from_its_element_eV": -3.23, "heat_of_solution_at_saturation_eV": 0.66, "change_of_volume_Å3_per_solute_atom": 4.4, "strongest_binding_with_a_neighbouring_vacancy_eV": -0.33, "that_vacancy_is_of": "Y"}, "ground_state": {"method": "r²SCAN", "program": "dft", "energy_above_hull_meV_per_atom": 13, "magnetic_order": "none"}, "notes_on_the_results": {"notes": ["Its heat of solution on Y is 0.66 eV, counted from α-Ga (space group Cmce). That is for the growth of the host that favours the solute most, with a chemical potential, counted from the element at 0 K, of −3.23 eV for Y, in equilibrium with solid YB₄ from the Materials Project and solid YB₁₂ from the Materials Project. The heat would be 3.63 eV on B, in the growth that favours each. None of the compounds of Ga that were calculated would form first in that growth, so the heat at saturation is the same. The higher the heat at saturation, the less dissolves.", "With the Ga on Y, relaxing moves the nearest atoms: 24 B by 0.01 Å outwards. The Ga stays on the site, and as nearest neighbours has 24 B at 3.01 Å. By the cell's stress and the host's bulk modulus, each atom of Ga would swell the crystal by 4.4 Å³, or 45% of a mean atom's volume. This state has no moments, and no run started with one on the solute.", "On B the Ga would change the volume by +15.8 Å³, and has 5 B at 1.82 to 2.03 Å.", "Its binding energy with a vacancy of Y at 4.09 Å is −0.33 eV, so they repel. There the Ga, which is on Y, moves 0.28 Å towards the empty site. That is counted from the solute and the vacancy in cells of their own, with every cell corrected for its strain. A lone vacancy takes −0.85 eV on Y and 2.02 eV on B, in the growth for which the heat of solution is given.", "With a vacancy of B at 3.00 Å, the Ga moves over half way into the empty site, and the cell lies 0.19 eV under the two apart. That can part into other defects than those two, so it isn't counted as a binding, though it may be bound.", "No site between the atoms was calculated. Each cell was relaxed again after the Ga, or a lone vacancy's neighbour, had been pushed 0.3 Å off its place, so that no symmetry could hold it. That gained no more than 0.02 eV. A lower form may still have been missed. Zero-point motion and the entropy of vibrations are left out."]}, "run_times": {"this_property": ["Choice of a supercell: 4 s on 16 vCPUs (AMD EPYC).", "r²SCAN single point (7 atoms, 2,304 k-points): 11 s on 4 vCPUs (AMD EPYC).", "r²SCAN single point, 2 runs (7 atoms, 2,304 k-points): 24 s each on 4 vCPUs (AMD EPYC).", "r²SCAN single point, 6 runs (192 k-points): from 57 s to 4.8 min (both of those: 83 atoms) on 16 vCPUs (AMD EPYC), summing to 16 min.", "r²SCAN relaxation in a fixed cell, 17 runs (3×3×3 k-mesh): from 17 s (84 atoms, 4 steps) to 2.6 min (83 atoms, 20 steps) on 16 vCPUs (AMD EPYC), summing to 13 min.", "r²SCAN relaxation in a fixed cell (83 atoms, 3×3×3 k-mesh, 9 steps): 57 s on 16 vCPUs (AMD EPYC).", "Together these used 8.2 vCPU-hours.", "Its runs, timed or not, include those on the perfect crystal, but not any shared ones behind its elements' energies and its competing phases."]}}